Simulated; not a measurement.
{"formula": "BaPt3Au2", "space_group": "P6/mmm", "property": "band gap", "method": {"name": "HSE06, without phonons or spin–orbit coupling", "program": "dft", "known_error": "In our tests HSE06 closed several narrow gaps, of up to 0.3 eV, and an optical one of 0.75 eV. A zero can also be false where the real crystal has a lower symmetry."}, "structure": {"cell": {"a": 5.613, "c": 4.466}, "sites": [["Ba", "1a", 0, 0, 0], ["Pt", "3g", 0.5, 0, 0.5], ["Au", "2c", "1/3", "2/3", 0]], "relaxed_in": "r²SCAN", "starting_structure": "a calculated one from the Open Quantum Materials Database"}, "values": {"band_gap_eV": 0.0, "band_gap_with_spin_orbit_eV": null}, "ground_state": {"method": "r²SCAN", "program": "dft", "energy_above_hull_meV_per_atom": 3, "band_gap_eV": 0.0, "band_gap_with_spin_orbit_eV": 0.0, "magnetic_order": "none"}, "notes_on_the_results": {"notes": ["HSE06 with spin–orbit coupling wasn't run, since so plain a metal would have no gap with it either."]}, "run_times": {"this_property": ["HSE06 single point with band energies (6 atoms, 150 k-points, bands at 8 k-points): 79 s on 16 vCPUs (AMD EPYC)."]}}